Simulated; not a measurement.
{"formula": "Ag8Ga2Sn", "space_group": "Imm2", "property": "Bader charges", "method": {"name": "r²SCAN, with Bader's analysis of the density", "program": "our DFT code", "known_error": "In our tests on over 100 crystals, our DFT code's and VASP's mean charges of an element differed by 0.01 e in the median, and by about 0.3 e at most, in perchlorates, where our DFT code's match a calculation with all the electrons."}, "notes": ["Sites are numbered by element in the order of the structure's list, and are given only where an element's atoms differ by 0.05 e or more.", "A Bader charge is not an oxidation state: in a salt it's usually smaller, and in an alloy it also counts how the atoms share the space.", "Our own script averages the atoms' charges, and gives any maximum of the density on a bond between two like atoms of a non-metal or metalloid to those atoms.", "Electrons between the atoms, as in an electride, count as an atom's unless the density has a maximum there.", "The values leave out spin–orbit coupling.", "The remaining notes are on the crystal's structure and ground state.", "r²SCAN puts grey tin, the reference for Sn, about 0.1 eV per atom too far below white tin, the metal (against the real difference in Mehl et al., arXiv:2010.07168). So a metal's formation energy can be about 0.1 eV too high for each Sn atom, as our fit to measured intermetallics also finds, with a wide scatter. That changes its energy above the hull only where elemental Sn is a competing phase."], "values": {"mean_charges_e": {"Ag": -0.1, "Ga": 0.28, "Sn": 0.26}, "charges_of_unlike_sites_e": {"Ag1": -0.06, "Ag2": -0.16, "Ag3": -0.07, "Ag4": -0.16, "Ag5": -0.06}, "mean_basin_volumes_Å3": {"Ag": 18.2, "Ga": 16.1, "Sn": 21.2}}, "structure": {"cell": {"a": 4.475, "b": 13.255, "c": 6.697}, "sites": [["Ag", "2a", 0, 0, 0], ["Ag", "2b", 0, 0.5, 0.2287], ["Ag", "4d", 0, 0.1661, 0.7181], ["Ag", "4d", 0, 0.1945, 0.1837], ["Ag", "4d", 0, 0.3609, 0.9127], ["Ga", "4d", 0, 0.3456, 0.4776], ["Sn", "2a", 0, 0, 0.4267]], "relaxed_in": "r²SCAN", "starting_structure": "a calculated one from the Alexandria database"}, "ground_state": {"method": "r²SCAN", "program": "our DFT code", "energy_above_hull_meV_per_atom": 50, "magnetic_order": "none"}, "notes_on_the_results": {"notes": ["The remaining notes are on the crystal's structure and ground state.", "The crystal's relaxation began in space group C2 with 11 atoms in the primitive cell, and ended within 0.03 Å of the higher symmetry of space group Imm2."]}, "run_times": {"this_property": ["Our DFT code, r²SCAN single point with Bader charges (11 atoms, 432 k-points): 91 s on 4 vCPUs (Intel Xeon)."]}}